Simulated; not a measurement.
{"formula": "LiAg3O2", "space_group": "Ibam", "property": "Seebeck coefficient against doping and temperature", "of": {"carriers": "holes"}, "method": {"name": "Boltzmann equation at a constant relaxation time, on HSE06's bands with spin–orbit coupling, as our own script fitted them to its levels and r²SCAN's", "program": "The DFT code and BoltzTraP2 26.3.1", "known_error": "In our only tests with gaps over 1 eV in r²SCAN, on three oxides and TiCoSb, whose gaps reach 2.2 eV, it fell short of all 14 measured coefficients, typically by a third."}, "notes": ["BoltzTraP2 interpolated the bands from 146 k-points that symmetry leaves distinct, and misses further points near the edges by about 1 meV.", "Each mass is that of one parabolic band with as many holes and the same conductivity or Seebeck coefficient.", "The values without an axis are for grains of all orientations side by side.", "While one sign of carrier conducts, the coefficient depends on how the relaxation time changes with energy, and not on its length. The second set of values has scattering in proportion to the density of states, which in doped crystals missed measurements by more, nearly always falling short, and sometimes had the wrong sign.", "Doping only moves the Fermi level in the static crystal's bands, which is crude at 10²¹ per cm³. Phonon drag and polarons are left out, and whether the crystal can be so doped or so heated isn't calculated.", "The remaining notes are on the crystal's structure and ground state.", "r²SCAN puts Cu's and Ag's filled d levels too high, so such a compound's gap is typically 0.8 to 1.5 eV too narrow, and can close."], "caution": "Some of these results are doubtful; see the notes after them.", "structure": {"cell": {"a": 5.963, "b": 9.948, "c": 5.657}, "sites": [["Li", "4a", 0, 0, 0.25], ["Ag", "4d", 0.5, 0, 0], ["Ag", "8e", 0.25, 0.25, 0.25], ["O", "8j", 0.1808, 0.0959, 0]], "relaxed_in": "r²SCAN", "starting_structure": "a measured one from the Crystallography Open Database"}, "values": {"net_doping_per_cm3": [1e+18, 1e+19, 1e+20, 1e+21], "seebeck_coefficient_microvolt_per_K": {"300 K": [476, 283, 128, 63], "600 K": [623, 426, 245, 117], "900 K": [714, 516, 324, 162]}, "seebeck_coefficient_with_scattering_by_density_of_states_microvolt_per_K": {"300 K": [407, 214, 47, -24], "600 K": [515, 318, 130, -3], "900 K": [594, 396, 202, 41]}, "seebeck_coefficient_by_axis_microvolt_per_K": {"a": {"300 K": [471, 277, 118, 28], "600 K": [597, 400, 216, 79], "900 K": [684, 487, 295, 139]}, "b": {"300 K": [507, 316, 183, 71], "600 K": [667, 470, 282, 104], "900 K": [721, 523, 327, 136]}, "c": {"300 K": [475, 282, 125, 73], "600 K": [626, 430, 250, 132], "900 K": [724, 526, 334, 174]}}, "conductivity_over_relaxation_time_1e18_per_ohm_m_s": {"300 K": [0.042, 0.41, 3.5, 18], "600 K": [0.026, 0.26, 2.3, 15], "900 K": [0.017, 0.17, 1.6, 12]}, "conductivity_over_relaxation_time_by_axis_1e18_per_ohm_m_s": {"a": {"300 K": [0.037, 0.36, 3.0, 12], "600 K": [0.021, 0.2, 1.8, 8.7], "900 K": [0.012, 0.12, 1.1, 7.1]}, "b": {"300 K": [0.0096, 0.096, 0.97, 10], "600 K": [0.0089, 0.088, 0.87, 7.1], "900 K": [0.0066, 0.065, 0.64, 5.1]}, "c": {"300 K": [0.078, 0.77, 6.5, 31], "600 K": [0.049, 0.48, 4.4, 28], "900 K": [0.033, 0.33, 3.2, 25]}}, "undoped_seebeck_coefficient_microvolt_per_K": {"900 K": -209}, "undoped_seebeck_coefficient_with_scattering_by_density_of_states_microvolt_per_K": {"900 K": -401}, "undoped_seebeck_coefficient_by_axis_microvolt_per_K": {"a": {"900 K": -442}, "b": {"900 K": -719}, "c": {"900 K": 262}}, "undoped_conductivity_over_relaxation_time_1e18_per_ohm_m_s": {"900 K": 6.6e-05}, "undoped_conductivity_over_relaxation_time_by_axis_1e18_per_ohm_m_s": {"a": {"900 K": 5.9e-05}, "b": {"900 K": 5.3e-05}, "c": {"900 K": 8.6e-05}}, "undoped_carriers_of_each_sign_per_cm3": {"900 K": 1600000000000000.0}, "fermi_level_below_the_valence_band_top_eV": {"300 K": [-0.08, -0.01, 0.07, 0.2], "600 K": [-0.24, -0.12, 0.01, 0.17], "900 K": [-0.44, -0.26, -0.08, 0.13]}, "conductivity_mass_in_electron_masses": {"300 K": [0.68, 0.69, 0.81, 1.6], "600 K": [1.1, 1.1, 1.2, 1.9], "900 K": [1.6, 1.7, 1.7, 2.3]}, "seebeck_mass_in_electron_masses": {"300 K": [0.88, 0.89, 1.1, 2.1], "600 K": [1.4, 1.4, 1.5, 2.2], "900 K": [1.8, 1.9, 1.9, 2.3]}, "highest_power_factor_over_relaxation_time_1e10_W_per_m_K2_s": {"300 K": 7.9, "600 K": 20, "900 K": 32}, "doping_at_that_power_factor_per_cm3": {"300 K": 5e+20, "600 K": 7e+20, "900 K": 1e+21}, "seebeck_coefficient_at_that_power_factor_microvolt_per_K": {"300 K": 82, "600 K": 133, "900 K": 162}, "with_a_coefficient_of_at_least_100_microvolt_per_K": {"highest_power_factor_over_relaxation_time_1e10_W_per_m_K2_s": {"300 K": 6.9}, "doping_at_that_power_factor_per_cm3": {"300 K": 2e+20}, "seebeck_coefficient_at_that_power_factor_microvolt_per_K": {"300 K": 100}}, "gap_of_these_bands_eV": 1.83}, "ground_state": {"method": "r²SCAN", "program": "dft", "energy_above_hull_meV_per_atom": 0, "magnetic_order": "none"}, "notes_on_the_results": {"notes": ["The bands are r²SCAN's, corrected by a fit to HSE06's own levels at 38 k-points. Near the edges the fit misses a point that is left out of it by about 4 meV, on average.", "The bands have a gap of 1.83 eV, against a gap of 1.01 eV in r²SCAN with spin–orbit coupling.", "Within 0.3 eV of their top, the valence bands have maxima at Γ (one valley) and at the zone-boundary point k = (0.5, 0.5, 0) (2 valleys, 0.13 eV lower). Here k is in the reciprocal axes of the conventional cell. Valleys with a barrier of under 15 meV between them count as one.", "The undoped values hang on the gap, and the coefficient above all on the assumption that electrons and holes have the same relaxation time. At 900 K they hold only for a perfect crystal, since a real one's defects can outnumber so few carriers. At 900 K the coefficient can be tens of μV/K off, since the sums count no state over 18 kT from the Fermi level. At 300 and 600 K the gap is too wide for the sums to give them.", "The highest power factor is sought among the dopings of 10¹⁷ to 10²¹ per cm³ that give the coefficient the carriers' own sign, and leave the Fermi level within 0.5 eV of the gap. At 900 K it is still rising at one of those limits. At 300 K its coefficient is under 100 μV/K in size, so the carriers' own conduction of heat would leave a poor thermoelectric."]}, "run_times": {"this_property": ["r²SCAN+SOC single point with band energies, 5 runs (12 atoms, 72 k-points): from 5 s (bands at 8 k-points) to 17 s (bands at 48 k-points) on 16 vCPUs, summing to 61 s.", "Gaussian-process model of a hybrid's correction to the bands, 3 runs: 1 to 2 s each on 4 vCPUs (AMD EPYC), summing to 4 s.", "HSE06+SOC single point with band energies, 2 runs (12 atoms, 3×3×3 k-mesh, light settings): 60 s (bands at 18 k-points) and 61 s (bands at 12 k-points) on 16 vCPUs (AMD EPYC).", "BoltzTraP2, band interpolation and Boltzmann transport (12 atoms, 7 bands, 146 irreducible k-points): 5 s on 4 vCPUs (AMD EPYC).", "BoltzTraP2, band interpolation and search for valleys (12 atoms, 7 bands, 146 irreducible k-points): 2 s on 4 vCPUs (AMD EPYC).", "Together these used 49 vCPU-minutes."]}}